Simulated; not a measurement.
{"material": "amorphous SiO₂/largely crystalline HfO₂ with an oxide layer of 50% Al and 50% Ca, at 3.6×10¹⁴ cations/cm²", "family": "thinner and thicker dipole layers between amorphous silica and largely crystalline hafnia", "design": {"dopant": "Al", "codopant": "Ca", "share": 50, "cations": 4}, "added_cations_1e14_per_cm2": {"Al": 1.81, "Ca": 1.81}, "method": "Learned potentials made this structure. NEP89 quenched the two films, and PET-MAD relaxed them, and then, with every mass set to 25 u, melted the middle of the stack at 5000 K, held it at 3200 K for 4.5 ps, cooled it to 1400 K in 9 ps and then to 100 K, and relaxed it. r²SCAN at 500 eV (PAW, Γ point, dipole correction) then relaxed it for up to 12 steps, towards 0.12 eV/Å. Atoms tagged 0 stayed where the potentials put them, and those tagged 2 moved as one body. The undoped stacks' and crystalline oxides' values were calculated beforehand in the DFT code, with the same PAW files. A threshold shift is the vacuum step of a blank, which is the same stack with a layer of HfO₂, less this stack's. The blank's layer has as many cations as this one. What HSE06 adds to the blank is taken from a blank with eight. No cell was tested for whether bonds still join the silica to the hafnia.", "check_against_measurements": "At this dose the method failed its check. With La, Al and Y, mean shifts from the blank were 0.165 V off, where predicting no shift gives 0.166, though the three came out in the measured order. From the stack with no layer, which wasn't the check's zero, they were 0.05 V off. The measured values were interpolated or scaled from other doses, and the other elements and quantities are unchecked at this one. Measured with Al alone, in other stacks: +40 mV for each 10¹⁴/cm² (Suarez-Segovia et al., IEEE Electron Device Letters), and +0.12 V for 0.56 nm of its oxide (Zheng et al., IEEE Transactions on Electron Devices, 2022). No measured shift was compared for Ca.", "limits": "There is no silicon channel, gate metal or fixed charge, and the layer was put at the interface by hand. The potentials have no explicit long-range electrostatics. PET-MAD's energies favour large dipoles more than r²SCAN's do, so it probably exaggerates differences between layers. The slab's free faces can set its gap. The melt's height is fixed by an assumed volume for each oxide, which the added thickness mostly repeats.", "note": "This is one small glass. Its step scatters from glass to glass by 0.6 to 1.2 V, depending on the layer, so only the mean of many is a prediction. A state's shares are as the DFT code divides it among the atoms, and another division would give other shares.", "zero_of_the_shifts": "The blank only adds HfO₂ to HfO₂, which should shift nothing, yet its vacuum step lies 0.21 ± 0.05 V from that of the stack with no layer, for an unknown cause. So the zero of these shifts is unsure by about that much, and those from the blank were mostly more negative than the measured ones.", "threshold_shift_of_all_cells_V": {"mean": -0.305, "standard_error": 0.076, "cells": 128, "mean_from_the_stack_with_no_layer": -0.091}, "r2SCAN": {"vacuum_step_hafnia_less_silica_eV": -1.322, "slab_gap_eV": 3.307, "highest_filled_state_shares": {"O": 0.96, "Si": 0.0, "Hf": 0.01, "Al": 0.01, "Ca": 0.02}, "lowest_empty_state_shares": {"O": 0.43, "Si": 0.0, "Hf": 0.57, "Al": 0.0, "Ca": 0.0}, "threshold_shift_V": -0.092, "largest_force_left_eV_per_angstrom": 0.037, "dopants": {"Al": {"effective_coordination_number": 3.77, "oxygen_bond_angstrom": 1.768, "share_of_its_oxygens_on_Si": 0.38, "share_of_its_oxygens_on_Hf": 0.88}, "Ca": {"effective_coordination_number": 5.37, "oxygen_bond_angstrom": 2.412, "share_of_its_oxygens_on_Si": 0.33, "share_of_its_oxygens_on_Hf": 0.92}}, "Si_O_Si_bridges": 45, "oxygens_on_one_Si": 6, "O_O_bonds": 0}, "structure_from_the_learned_potentials": {"cell_angstrom": [10.5, 10.5, 27.0], "elements": "O O O O O Si Si Si Si O Si Si O O O O O O O O Si Si O O Si Si O O O O Si O O Si Si O O Si O O Si Si Si Si O Si O O O O O O Si Si O O O Si O O O O O Si O O O O O Si O O Hf O Hf Hf Hf Hf O O O O O O O O O O O Hf O O O O O O O O O O O O O O Hf Hf Hf O O O O O Hf Hf Hf O O O O O Hf Hf Hf Hf Hf Hf O Hf O Hf Hf O O O O O Hf Hf O O Hf O O O Al O O O Ca Al O O Ca", "tags": "011010011110010011100101011000111100001111111011100001110000000000111001221111211121211221222121121212211212212121211212122122221122111121222112111111111", "positions_angstrom": [[1.5, 6.109, 8.372], [3.193, 2.134, 12.367], [10.456, 9.829, 11.517], [9.453, 1.032, 5.045], [9.83, 7.262, 12.097], [4.208, 8.184, 6.05], [9.647, 2.476, 5.84], [9.879, 6.036, 13.194], [0.244, 8.267, 11.252], [3.651, 9.334, 10.29], [8.213, 4.613, 9.214], [3.072, 6.487, 8.238], [7.533, 4.379, 7.741], [10.066, 4.631, 12.352], [8.498, 3.562, 5.426], [2.8, 2.696, 7.364], [2.551, 1.734, 9.756], [1.395, 3.634, 10.939], [4.048, 7.591, 12.391], [9.347, 2.106, 7.403], [7.524, 4.675, 6.155], [10.285, 3.465, 11.26], [7.769, 8.031, 7.483], [4.104, 3.927, 10.55], [6.704, 9.218, 7.513], [0.025, 6.743, 8.679], [8.413, 5.907, 13.818], [3.265, 4.152, 5.28], [8.193, 6.123, 5.77], [9.105, 8.671, 5.243], [2.845, 2.878, 10.915], [5.759, 5.848, 11.836], [9.168, 0.567, 9.561], [6.528, 10.196, 12.19], [9.963, 10.041, 5.556], [0.976, 9.902, 5.037], [5.645, 8.907, 6.328], [2.952, 1.328, 8.228], [5.694, 0.25, 10.899], [6.464, 3.572, 14.55], [5.606, 7.185, 12.717], [3.275, 7.904, 10.958], [9.419, 0.524, 11.172], [5.636, 4.453, 10.99], [8.055, 0.144, 11.957], [2.338, 2.895, 5.807], [10.034, 1.917, 11.732], [3.537, 6.785, 9.798], [5.793, 6.614, 14.254], [3.351, 7.867, 7.403], [0.69, 3.065, 5.675], [9.98, 10.101, 7.178], [4.397, 5.188, 5.918], [4.894, 10.153, 9.628], [5.882, 9.103, 8.903], [6.772, 4.804, 9.908], [5.934, 4.643, 5.715], [2.359, 10.478, 5.652], [3.961, 5.355, 7.486], [3.424, 9.337, 5.23], [2.252, 0.192, 7.284], [2.692, 1.472, 5.057], [4.458, 0.77, 8.492], [8.807, 7.499, 6.376], [10.143, 7.243, 7.24], [4.354, 6.725, 5.303], [0.092, 8.004, 9.666], [9.28, 5.839, 9.165], [9.172, 3.563, 10.034], [9.003, 0.622, 7.96], [7.481, 0.161, 7.53], [1.792, 7.934, 11.564], [3.941, 5.024, 21.534], [5.091, 3.273, 21.959], [8.251, 8.371, 17.785], [5.614, 3.314, 16.514], [0.339, 6.752, 16.42], [0.206, 10.229, 16.752], [10.341, 3.282, 21.963], [1.425, 10.229, 18.372], [4.096, 8.107, 16.002], [4.143, 6.818, 18.203], [2.649, 3.28, 21.91], [9.63, 1.507, 16.268], [5.412, 5.024, 20.145], [9.763, 4.923, 16.296], [9.573, 8.543, 16.24], [5.411, 8.526, 20.143], [10.338, 10.282, 21.958], [5.271, 2.493, 13.362], [7.896, 10.28, 21.909], [7.938, 8.53, 19.951], [5.412, 1.527, 20.14], [4.142, 2.071, 15.14], [2.647, 10.277, 21.906], [1.567, 3.318, 18.182], [1.857, 5.275, 16.262], [2.691, 1.532, 19.951], [9.355, 3.259, 18.097], [2.689, 8.531, 19.946], [0.512, 6.439, 14.297], [5.088, 10.276, 21.956], [5.086, 6.774, 21.958], [4.485, 5.105, 16.335], [5.543, 6.892, 16.714], [1.277, 10.282, 20.433], [2.885, 1.436, 17.849], [7.94, 5.028, 19.954], [10.337, 6.779, 21.959], [8.987, 10.28, 18.085], [7.895, 6.783, 21.909], [9.426, 6.73, 18.002], [6.53, 3.276, 20.434], [8.216, 1.666, 17.757], [1.28, 3.283, 20.435], [4.007, 10.305, 17.676], [6.869, 6.743, 18.351], [7.941, 1.532, 19.952], [1.188, 3.185, 14.615], [7.898, 3.28, 21.91], [3.019, 5.046, 17.837], [3.939, 8.525, 21.532], [9.19, 8.529, 21.537], [8.344, 5.013, 17.848], [6.526, 6.776, 20.434], [9.193, 5.029, 21.538], [2.645, 6.781, 21.902], [3.944, 1.526, 21.534], [1.575, 6.793, 18.25], [0.401, 3.216, 16.424], [6.528, 10.278, 20.433], [0.161, 8.531, 20.147], [4.072, 3.088, 17.819], [6.805, 3.426, 18.232], [6.216, 3.209, 11.821], [3.877, 4.151, 13.63], [9.193, 1.531, 21.538], [2.948, 8.488, 17.718], [0.163, 1.535, 20.147], [2.69, 5.026, 19.949], [1.275, 6.78, 20.43], [1.512, 8.609, 16.307], [1.621, 1.246, 16.361], [0.161, 5.03, 20.145], [2.76, 2.862, 14.086], [6.699, 8.635, 16.605], [6.587, 1.465, 16.613], [5.9, 0.489, 13.47], [3.06, 6.06, 14.431], [7.024, 5.261, 14.508], [7.016, 5.269, 16.287], [6.438, 8.556, 12.409], [5.299, 10.229, 15.722]]}, "structure_after_r2SCAN": {"cell_angstrom": [10.5, 10.5, 27.0], "elements": "O O O O O Si Si Si Si O Si Si O O O O O O O O Si Si O O Si Si O O O O Si O O Si Si O O Si O O Si Si Si Si O Si O O O O O O Si Si O O O Si O O O O O Si O O O O O Si O O Hf O Hf Hf Hf Hf O O O O O O O O O O O Hf O O O O O O O O O O O O O O Hf Hf Hf O O O O O Hf Hf Hf O O O O O Hf Hf Hf Hf Hf Hf O Hf O Hf Hf O O O O O Hf Hf O O Hf O O O Al O O O Ca Al O O Ca", "tags": "011010011110010011100101011000111100001111111011100001110000000000111001221111211121211221222121121212211212212121211212122122221122111121222112111111111", "positions_angstrom": [[1.5, 6.109, 8.372], [3.058, 2.142, 12.268], [10.41, 9.831, 11.519], [9.453, 1.032, 5.045], [9.654, 7.278, 11.943], [4.208, 8.184, 6.05], [9.647, 2.476, 5.84], [9.638, 6.058, 13.044], [0.157, 8.274, 11.195], [3.563, 9.349, 10.22], [8.164, 4.631, 9.217], [3.072, 6.487, 8.238], [7.533, 4.379, 7.741], [9.923, 4.651, 12.254], [8.498, 3.562, 5.426], [2.8, 2.696, 7.364], [2.474, 1.724, 9.721], [1.277, 3.651, 10.855], [3.947, 7.674, 12.34], [9.347, 2.106, 7.403], [7.524, 4.675, 6.155], [10.18, 3.456, 11.212], [7.769, 8.031, 7.483], [3.981, 3.962, 10.44], [6.704, 9.218, 7.513], [0.019, 6.732, 8.673], [8.141, 5.911, 13.588], [3.265, 4.152, 5.28], [8.193, 6.123, 5.77], [9.105, 8.671, 5.243], [2.733, 2.911, 10.831], [5.592, 5.861, 11.785], [9.152, 0.558, 9.558], [6.459, 10.194, 12.165], [9.963, 10.041, 5.556], [0.976, 9.902, 5.037], [5.645, 8.907, 6.328], [2.952, 1.328, 8.228], [5.632, 0.242, 10.871], [6.218, 3.59, 14.425], [5.479, 7.211, 12.656], [3.178, 7.934, 10.913], [9.363, 0.518, 11.17], [5.518, 4.484, 10.906], [7.992, 0.127, 11.938], [2.338, 2.895, 5.807], [9.958, 1.919, 11.73], [3.511, 6.793, 9.796], [5.593, 6.648, 14.186], [3.351, 7.867, 7.403], [0.69, 3.065, 5.675], [9.98, 10.101, 7.178], [4.397, 5.188, 5.918], [4.856, 10.128, 9.601], [5.864, 9.083, 8.896], [6.719, 4.873, 9.896], [5.934, 4.643, 5.715], [2.359, 10.478, 5.652], [3.961, 5.355, 7.486], [3.424, 9.337, 5.23], [2.252, 0.192, 7.284], [2.692, 1.472, 5.057], [4.458, 0.77, 8.492], [8.807, 7.499, 6.376], [10.143, 7.243, 7.24], [4.354, 6.725, 5.303], [0.064, 8.037, 9.605], [9.285, 5.815, 9.169], [9.061, 3.517, 10.0], [9.003, 0.622, 7.96], [7.481, 0.161, 7.53], [1.695, 7.899, 11.533], [3.572, 5.06, 21.337], [4.722, 3.309, 21.761], [7.928, 8.406, 17.6], [5.289, 3.33, 16.363], [0.02, 6.788, 16.264], [-0.13, 10.262, 16.53], [9.972, 3.319, 21.765], [1.062, 10.279, 18.168], [3.772, 8.124, 15.81], [3.81, 6.857, 18.018], [2.28, 3.317, 21.712], [9.297, 1.553, 16.059], [5.043, 5.06, 19.948], [9.451, 4.95, 16.103], [9.239, 8.557, 16.049], [5.042, 8.562, 19.945], [9.969, 10.318, 21.76], [5.078, 2.475, 13.231], [7.527, 10.316, 21.711], [7.569, 8.566, 19.754], [5.043, 1.564, 19.942], [3.891, 2.084, 14.983], [2.278, 10.314, 21.708], [1.228, 3.337, 17.968], [1.562, 5.322, 16.082], [2.322, 1.569, 19.753], [9.039, 3.29, 17.917], [2.32, 8.568, 19.748], [0.235, 6.485, 14.158], [4.72, 10.312, 21.758], [4.717, 6.81, 21.76], [4.193, 5.122, 16.186], [5.232, 6.92, 16.538], [0.908, 10.319, 20.235], [2.529, 1.456, 17.663], [7.571, 5.065, 19.756], [9.968, 6.815, 21.761], [8.679, 10.314, 17.881], [7.526, 6.819, 21.711], [9.104, 6.764, 17.833], [6.161, 3.313, 20.236], [7.904, 1.698, 17.575], [0.911, 3.319, 20.237], [3.66, 10.331, 17.5], [6.541, 6.781, 18.168], [7.572, 1.568, 19.754], [0.962, 3.225, 14.434], [7.53, 3.316, 21.712], [2.703, 5.072, 17.652], [3.57, 8.562, 21.334], [8.82, 8.565, 21.339], [8.036, 5.043, 17.679], [6.157, 6.812, 20.236], [8.824, 5.065, 21.34], [2.276, 6.817, 21.704], [3.576, 1.562, 21.336], [1.238, 6.83, 18.06], [0.085, 3.236, 16.207], [6.159, 10.314, 20.235], [-0.208, 8.568, 19.949], [3.735, 3.095, 17.641], [6.481, 3.464, 18.048], [6.046, 3.203, 11.713], [3.652, 4.201, 13.5], [8.824, 1.568, 21.34], [2.617, 8.516, 17.521], [-0.206, 1.571, 19.949], [2.321, 5.062, 19.751], [0.906, 6.816, 20.232], [1.187, 8.642, 16.112], [1.301, 1.262, 16.144], [-0.208, 5.066, 19.947], [2.553, 2.906, 13.95], [6.371, 8.68, 16.442], [6.257, 1.472, 16.474], [5.784, 0.504, 13.407], [2.762, 6.108, 14.258], [6.794, 5.27, 14.378], [6.739, 5.325, 16.131], [6.358, 8.557, 12.361], [4.977, 10.25, 15.568]]}, "run_times": ["melt and quench of 2 cells with the learned potential PET-MAD, 64 runs (153 atoms): 3,004 to 7,152 s each on 4 vCPUs (AMD EPYC).", "r²SCAN relaxation, 128 runs (153 atoms): 80 to 699 s each on 16 vCPUs (AMD EPYC, Intel Xeon).", "HSE06 single point, 4 runs (153 atoms): 375 to 753 s each on 16 vCPUs (AMD EPYC, Intel Xeon)."]}